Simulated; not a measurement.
{"material": "amorphous SiO₂/largely crystalline HfO₂ with an oxide layer of 75% Nb and 25% Mo", "family": "dipole layers between amorphous silica and largely crystalline hafnia", "design": {"dopant": "Mo", "codopant": "Nb", "share": 75}, "added_cations_1e14_per_cm2": {"Mo": 1.81, "Nb": 5.44}, "method": "Learned potentials made this structure. NEP89 quenched the two films, and PET-MAD relaxed them, and then, with every mass set to 25 u, melted the middle of the stack at 5000 K, held it at 3200 K for 4.5 ps, cooled it to 1400 K in 9 ps and then to 100 K, and relaxed it. r²SCAN at 500 eV (PAW, Γ point, dipole correction) then relaxed it for up to 12 steps, towards 0.12 eV/Å. Atoms tagged 0 stayed where the potentials put them, and those tagged 2 moved as one body. The undoped stacks' and crystalline oxides' values were calculated beforehand in the DFT code, with the same PAW files. A threshold shift is the vacuum step of a blank, which is the same stack with a layer of HfO₂, less this stack's.", "check_against_measurements": "This method missed its check: for six elements, differences between mean shifts were 0.32 V off, where 0.25 was allowed and predicting no change gives 0.44. That supports a large change's direction, and not its size. The other quantities are unchecked. No measured shift was compared for Mo. No measured shift was compared for Nb.", "limits": "There is no silicon channel, gate metal or fixed charge, and the layer was put at the interface by hand. The potentials have no explicit long-range electrostatics. PET-MAD's energies favour large dipoles more than r²SCAN's do, so it probably exaggerates differences between layers. The slab's free faces can set its gap. The melt's height is fixed by an assumed volume for each oxide, which the added thickness mostly repeats.", "note": "This is one small glass. Its step scatters from glass to glass by 0.6 to 1.2 V, depending on the layer, so only the mean of many is a prediction. A state's shares are as the DFT code divides it among the atoms, and another division would give other shares.", "zero_of_the_shifts": "The blank only adds HfO₂ to HfO₂, which should shift nothing, yet its vacuum step lies 0.26 ± 0.05 V from that of the stack with no layer, for an unknown cause. So the zero of these shifts is unsure by about that much, and those from the blank were mostly more negative than the measured ones. This layer's mean shift is negative from the blank and positive from the stack with no layer, so the calculation doesn't show which way it moves a threshold.", "threshold_shift_of_all_cells_V": {"mean": -0.178, "standard_error": 0.065, "cells": 124, "mean_from_the_stack_with_no_layer": 0.084}, "r2SCAN": {"vacuum_step_hafnia_less_silica_eV": -0.361, "slab_gap_eV": 1.665, "highest_filled_state_shares": {"O": 0.94, "Si": 0.0, "Hf": 0.06, "Nb": 0.0, "Mo": 0.0}, "lowest_empty_state_shares": {"O": 0.38, "Si": 0.01, "Hf": 0.02, "Nb": 0.04, "Mo": 0.56}, "threshold_shift_V": -1.232, "largest_force_left_eV_per_angstrom": 0.117, "dopants": {"Mo": {"effective_coordination_number": 4.26, "oxygen_bond_angstrom": 1.794, "share_of_its_oxygens_on_Si": 0.33, "share_of_its_oxygens_on_Hf": 0.44}, "Nb": {"effective_coordination_number": 4.19, "oxygen_bond_angstrom": 1.893, "share_of_its_oxygens_on_Si": 0.04, "share_of_its_oxygens_on_Hf": 0.88}}, "Si_O_Si_bridges": 46, "oxygens_on_one_Si": 4, "O_O_bonds": 0}, "structure_from_the_learned_potentials": {"cell_angstrom": [10.5, 10.5, 30.0], "elements": "O O O Si O O Si O O Si Si Si O O Si Si O Si O Si O Si Si Si O O Si O Si O O O Si Si O O Si O O Si O O Si O O O O O O O O O O Si O Si Si O O Si O O O O O O O O Si O O O O O O O Hf Hf Hf Hf Hf Hf O Hf O Hf O O O O Hf O Hf O O O Hf O O Hf O O O O O O Hf Hf O O O O Hf Hf O O O O O O O O O O Hf O O O O O Hf Hf Hf Hf O Hf O Hf O O O O O Hf Nb O O O O O O Mo Nb O O Nb O O O O O O O O O O O Mo Nb O Nb Nb O", "tags": "10010000100000111011110111110010001010000100001011110011000110000111010121122221211111121222112222112211111121212121211121222121221122221212122111111111111111111111111111111", "positions_angstrom": [[1.504, 10.218, 12.662], [1.394, 6.51, 7.444], [8.62, 4.161, 5.187], [0.774, 5.765, 10.417], [8.257, 10.079, 8.727], [5.277, 7.773, 5.659], [3.845, 8.242, 6.227], [9.301, 0.424, 6.625], [4.955, 8.13, 10.337], [4.896, 7.31, 8.937], [1.675, 0.043, 8.813], [8.517, 4.153, 8.315], [9.757, 8.275, 7.358], [2.667, 0.768, 7.776], [8.431, 10.119, 10.365], [6.986, 2.327, 11.075], [5.661, 2.427, 12.012], [6.628, 7.547, 6.513], [4.229, 5.894, 9.436], [2.794, 0.186, 11.807], [4.068, 2.113, 9.923], [7.679, 7.762, 12.256], [4.367, 3.67, 6.23], [4.721, 8.321, 11.958], [9.92, 10.425, 10.987], [10.166, 5.078, 11.389], [8.545, 4.924, 11.215], [2.104, 6.342, 11.202], [2.022, 5.938, 6.062], [6.277, 7.185, 8.08], [8.049, 8.65, 10.943], [3.202, 4.806, 6.095], [3.911, 0.792, 6.765], [8.727, 9.536, 7.276], [6.524, 2.674, 9.547], [3.847, 7.892, 7.831], [0.037, 0.374, 12.422], [3.892, 2.138, 5.807], [4.679, 3.568, 7.819], [0.535, 7.675, 8.165], [0.061, 2.708, 6.356], [8.039, 3.436, 11.648], [7.195, 4.681, 5.857], [7.486, 8.92, 6.445], [1.434, 8.998, 8.409], [0.747, 5.16, 5.345], [6.023, 0.084, 17.383], [3.81, 9.864, 5.984], [0.081, 6.955, 9.561], [7.526, 0.802, 11.028], [8.625, 8.076, 13.533], [3.106, 1.733, 12.254], [7.202, 4.192, 7.395], [10.064, 4.243, 6.007], [7.799, 6.164, 11.932], [3.091, 5.264, 10.389], [5.148, 2.332, 8.748], [7.341, 6.294, 5.796], [0.371, 0.977, 8.611], [4.158, 2.661, 11.447], [2.316, 0.069, 10.277], [2.702, 7.331, 5.472], [9.688, 4.899, 7.458], [8.979, 2.593, 8.432], [5.714, 4.137, 5.379], [1.736, 4.652, 9.631], [3.81, 4.233, 11.402], [8.257, 5.002, 9.636], [9.943, 1.676, 7.48], [3.756, 7.33, 12.81], [5.21, 1.019, 7.761], [4.107, 9.815, 12.113], [9.942, 0.901, 24.813], [1.047, 6.865, 17.252], [10.298, 1.946, 20.738], [1.192, 3.294, 22.797], [2.945, 4.711, 23.278], [1.192, 2.049, 24.385], [8.198, 7.293, 24.388], [8.44, 2.539, 20.858], [6.444, 4.712, 23.278], [4.23, 7.313, 16.95], [8.255, 4.724, 16.091], [8.32, 9.186, 20.524], [9.605, 4.431, 21.257], [7.309, 7.518, 17.906], [9.642, 1.682, 17.234], [8.204, 8.543, 22.806], [6.734, 2.447, 17.337], [1.194, 5.822, 22.998], [9.945, 9.957, 23.291], [1.196, 8.543, 22.805], [8.512, 5.786, 20.351], [1.173, 5.825, 19.922], [9.948, 8.59, 24.767], [2.944, 8.592, 24.761], [8.194, 2.046, 24.383], [2.942, 3.344, 24.753], [0.626, 4.32, 16.951], [10.066, 5.781, 16.016], [9.943, 3.342, 24.758], [4.693, 0.573, 22.994], [10.156, 9.876, 21.207], [5.218, 7.781, 18.885], [2.867, 1.703, 21.16], [4.475, 0.465, 19.553], [4.551, 9.022, 20.436], [1.266, 7.638, 20.932], [4.695, 5.826, 22.99], [9.682, 10.387, 13.692], [6.441, 3.343, 24.749], [2.63, 9.558, 21.09], [2.942, 9.96, 23.287], [8.001, 0.672, 17.76], [2.948, 6.149, 24.806], [10.042, 4.271, 14.386], [8.196, 0.57, 22.999], [1.828, 3.207, 18.805], [6.518, 5.17, 21.027], [7.382, 7.473, 19.988], [2.943, 0.903, 24.809], [6.31, 2.178, 21.125], [1.191, 0.571, 23.0], [4.691, 3.299, 22.794], [6.443, 9.96, 23.286], [8.046, 10.095, 15.76], [6.445, 6.149, 24.805], [1.275, 2.204, 15.195], [8.199, 3.294, 22.797], [8.196, 5.822, 22.994], [1.099, 2.058, 17.288], [4.833, 5.782, 19.979], [4.692, 2.049, 24.379], [4.697, 7.296, 24.384], [9.944, 6.147, 24.81], [9.945, 4.709, 23.282], [3.694, 5.825, 15.504], [1.195, 7.294, 24.389], [4.782, 3.057, 19.004], [6.446, 8.591, 24.758], [3.515, 5.725, 18.23], [4.695, 8.548, 22.802], [6.441, 0.903, 24.807], [1.221, 0.687, 20.518], [1.761, 5.033, 18.425], [6.17, 8.162, 12.65], [3.118, 8.818, 17.927], [3.679, 4.428, 20.899], [0.718, 8.524, 19.254], [3.502, 7.184, 20.706], [0.278, 9.432, 15.978], [9.224, 9.104, 15.031], [7.404, 4.207, 17.626], [1.232, 0.374, 18.461], [8.122, 0.764, 19.741], [1.336, 8.789, 17.579], [6.386, 9.62, 21.159], [8.363, 9.19, 18.363], [2.968, 8.23, 15.468], [9.751, 7.276, 20.988], [8.725, 6.027, 18.254], [6.128, 5.471, 18.137], [3.257, 1.504, 16.992], [2.078, 4.307, 13.473], [0.194, 2.018, 12.492], [8.934, 7.558, 16.056], [6.028, 7.628, 16.377], [0.805, 3.212, 13.822], [4.814, 1.382, 17.94], [0.821, 6.584, 14.577], [4.5, 2.567, 20.837], [2.686, 6.799, 14.343], [8.247, 3.731, 19.247]]}, "structure_after_r2SCAN": {"cell_angstrom": [10.5, 10.5, 30.0], "elements": "O O O Si O O Si O O Si Si Si O O Si Si O Si O Si O Si Si Si O O Si O Si O O O Si Si O O Si O O Si O O Si O O O O O O O O O O Si O Si Si O O Si O O O O O O O O Si O O O O O O O Hf Hf Hf Hf Hf Hf O Hf O Hf O O O O Hf O Hf O O O Hf O O Hf O O O O O O Hf Hf O O O O Hf Hf O O O O O O O O O O Hf O O O O O Hf Hf Hf Hf O Hf O Hf O O O O O Hf Nb O O O O O O Mo Nb O O Nb O O O O O O O O O O O Mo Nb O Nb Nb O", "tags": "10010000100000111011110111110010001010000100001011110011000110000111010121122221211111121222112222112211111121212121211121222121221122221212122111111111111111111111111111111", "positions_angstrom": [[1.461, 10.218, 12.652], [1.394, 6.51, 7.444], [8.62, 4.161, 5.187], [0.761, 5.744, 10.413], [8.257, 10.079, 8.727], [5.277, 7.773, 5.659], [3.845, 8.242, 6.227], [9.301, 0.424, 6.625], [4.993, 8.171, 10.302], [4.896, 7.31, 8.937], [1.675, 0.043, 8.813], [8.517, 4.153, 8.315], [9.757, 8.275, 7.358], [2.667, 0.768, 7.776], [8.427, 10.074, 10.346], [6.984, 2.283, 11.072], [5.652, 2.364, 11.997], [6.628, 7.547, 6.513], [4.217, 5.917, 9.478], [2.772, 0.162, 11.815], [4.057, 2.117, 9.908], [7.68, 7.745, 12.177], [4.367, 3.67, 6.23], [4.747, 8.31, 11.929], [9.937, 10.321, 10.912], [10.144, 5.029, 11.35], [8.517, 4.898, 11.204], [2.06, 6.303, 11.264], [2.022, 5.938, 6.062], [6.277, 7.185, 8.08], [8.016, 8.588, 10.832], [3.202, 4.806, 6.095], [3.911, 0.792, 6.765], [8.727, 9.536, 7.276], [6.527, 2.64, 9.543], [3.847, 7.892, 7.831], [0.004, 0.371, 12.332], [3.892, 2.138, 5.807], [4.679, 3.568, 7.819], [0.535, 7.675, 8.165], [0.061, 2.708, 6.356], [8.017, 3.413, 11.632], [7.195, 4.681, 5.857], [7.486, 8.92, 6.445], [1.434, 8.998, 8.409], [0.747, 5.16, 5.345], [5.825, 0.059, 17.198], [3.81, 9.864, 5.984], [0.094, 6.947, 9.56], [7.553, 0.769, 11.033], [8.732, 8.073, 13.348], [3.096, 1.711, 12.239], [7.202, 4.192, 7.395], [10.064, 4.243, 6.007], [7.763, 6.136, 11.907], [3.09, 5.266, 10.43], [5.148, 2.332, 8.748], [7.341, 6.294, 5.796], [0.371, 0.977, 8.611], [4.154, 2.634, 11.441], [2.311, 0.061, 10.277], [2.702, 7.331, 5.472], [9.688, 4.899, 7.458], [8.979, 2.593, 8.432], [5.714, 4.137, 5.379], [1.755, 4.666, 9.625], [3.826, 4.214, 11.408], [8.234, 4.999, 9.626], [9.943, 1.676, 7.48], [3.839, 7.225, 12.684], [5.21, 1.019, 7.761], [4.073, 9.776, 12.116], [9.751, 0.887, 24.554], [0.89, 6.866, 17.031], [10.106, 1.93, 20.48], [1.002, 3.28, 22.538], [2.755, 4.697, 23.02], [1.002, 2.035, 24.126], [8.008, 7.279, 24.129], [8.251, 2.531, 20.605], [6.254, 4.698, 23.019], [4.084, 7.257, 16.714], [8.076, 4.759, 15.836], [8.131, 9.173, 20.277], [9.41, 4.414, 20.994], [7.132, 7.516, 17.665], [9.457, 1.688, 17.029], [8.013, 8.529, 22.547], [6.542, 2.433, 17.074], [1.004, 5.808, 22.739], [9.755, 9.943, 23.032], [1.006, 8.529, 22.546], [8.326, 5.774, 20.104], [0.974, 5.805, 19.68], [9.758, 8.576, 24.509], [2.753, 8.578, 24.502], [8.003, 2.032, 24.124], [2.752, 3.33, 24.494], [0.45, 4.32, 16.719], [9.912, 5.784, 15.795], [9.752, 3.328, 24.5], [4.503, 0.559, 22.736], [9.985, 9.853, 20.946], [5.062, 7.77, 18.627], [2.669, 1.706, 20.964], [4.282, 0.514, 19.347], [4.361, 9.016, 20.162], [1.08, 7.62, 20.696], [4.505, 5.812, 22.731], [9.551, 10.493, 13.562], [6.251, 3.329, 24.49], [2.446, 9.545, 20.832], [2.752, 9.946, 23.028], [7.813, 0.673, 17.531], [2.758, 6.135, 24.548], [9.881, 4.241, 14.148], [8.006, 0.556, 22.74], [1.624, 3.177, 18.577], [6.332, 5.147, 20.787], [7.209, 7.459, 19.739], [2.753, 0.889, 24.55], [6.134, 2.154, 20.896], [1.001, 0.557, 22.741], [4.501, 3.285, 22.536], [6.253, 9.946, 23.028], [7.889, 10.121, 15.553], [6.255, 6.135, 24.547], [1.098, 2.172, 14.974], [8.009, 3.28, 22.538], [8.006, 5.808, 22.736], [0.924, 2.023, 17.071], [4.635, 5.732, 19.755], [4.502, 2.035, 24.12], [4.506, 7.282, 24.126], [9.754, 6.133, 24.552], [9.755, 4.695, 23.024], [3.546, 5.706, 15.311], [1.005, 7.28, 24.13], [4.612, 3.056, 18.77], [6.256, 8.577, 24.5], [3.338, 5.705, 18.004], [4.504, 8.534, 22.544], [6.251, 0.889, 24.548], [1.042, 0.684, 20.302], [1.589, 5.006, 18.205], [6.206, 8.214, 12.618], [2.991, 8.809, 17.681], [3.478, 4.399, 20.644], [0.559, 8.512, 19.014], [3.318, 7.172, 20.439], [0.18, 9.484, 15.771], [9.121, 9.151, 14.876], [7.224, 4.202, 17.362], [1.071, 0.352, 18.229], [7.931, 0.751, 19.503], [1.207, 8.788, 17.364], [6.19, 9.6, 20.892], [8.176, 9.188, 18.126], [2.836, 8.109, 15.2], [9.572, 7.262, 20.732], [8.535, 6.008, 17.998], [5.944, 5.448, 17.894], [3.073, 1.521, 16.763], [1.971, 4.305, 13.334], [0.172, 2.011, 12.25], [8.807, 7.61, 15.876], [5.868, 7.582, 16.115], [0.673, 3.211, 13.618], [4.64, 1.4, 17.694], [0.706, 6.511, 14.373], [4.325, 2.505, 20.598], [2.582, 6.649, 14.103], [8.032, 3.716, 18.993]]}, "run_times": ["melt and quench of 2 cells with the learned potential PET-MAD, 64 runs (173 atoms): 2,499 to 8,274 s each on 4 vCPUs (AMD EPYC, Intel Xeon).", "r²SCAN relaxation, 127 runs (173 atoms): 129 to 1,338 s each on 16 vCPUs (AMD EPYC, Intel Xeon).", "HSE06 single point, 4 runs (173 atoms): 445 to 1,099 s each on 16 vCPUs (AMD EPYC, Intel Xeon)."]}